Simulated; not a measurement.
{"series": "Ions by the loss of NMe2 from B(NMe2)X2, in the gas", "what_changes": "the ligand X", "about": "These values are gathered from the members' own records, and the series may have further members that aren't given here. A pair of members is compared in the methods that have both. The methods disagree on it if two put it in opposite orders, each by more than any stated margin, and it's otherwise too close to tell if one is within that margin. Signs are counted likewise. A percentage is null where the mean size is within the margin. Agreement between methods doesn't show that they're right.", "quantities": [{"quantity": "the threshold at 0 K of dissociative attachment, with the electron on what is lost, in eV", "methods_and_checks": ["A threshold is the least energy that an electron has to bring for the parts at rest, with no barrier or resonance calculated, and a negative one means that the step gives out energy. Single points in PySCF, in a triple-zeta basis with diffuse functions (quadruple zeta for CCSD(T)), on ωB97X-D3(BJ) structures, with a shared spin–orbit shift and, unless the value is vertical, zero-point energy. A member may never have been made. Each ion has the lowest form that any start reached. Other isomers weren't searched for, and may lie lower. Thresholds of attachment aren't checked against measurements."], "members": [{"member": "e⁻ + BH2(NMe2) → BH2 + NMe2⁻ (X = H)", "ωB97M-V": 5.23, "PBE0-D3(BJ)": 5.12, "r²SCAN-D4": 4.92, "B2GP-PLYP-D3(BJ)": 5.14, "CCSD(T)": 5.17}, {"member": "e⁻ + BMe2(NMe2) → BMe2 + NMe2⁻ (X = Me)", "ωB97M-V": 4.84, "PBE0-D3(BJ)": 4.68, "r²SCAN-D4": 4.47, "B2GP-PLYP-D3(BJ)": 4.76, "CCSD(T)": 4.82}, {"member": "e⁻ + BCl2(NMe2) → BCl2 + NMe2⁻ (X = Cl)", "ωB97M-V": 4.96, "PBE0-D3(BJ)": 4.79, "r²SCAN-D4": 4.55, "B2GP-PLYP-D3(BJ)": 4.88, "CCSD(T)": 4.89}], "agreement": {"margin": 0.05, "all methods": {"on_each_member's_sign": {"agree": 3, "disagree": 0}, "on_each_pair's_order": {"agree": 3, "disagree": 0}}, "PBE0-D3(BJ) against ωB97M-V": {"on_each_member's_sign": {"agree": 3, "disagree": 0}, "on_each_pair's_order": {"agree": 3, "disagree": 0}, "mean_difference": -0.147, "mean_absolute_difference_as_percent_of_the_mean_size": 2.9, "mean_absolute_difference_in_changes_between_members_as_percent_of_their_mean_size": 15.4}, "r²SCAN-D4 against ωB97M-V": {"on_each_member's_sign": {"agree": 3, "disagree": 0}, "on_each_pair's_order": {"agree": 3, "disagree": 0}, "mean_difference": -0.363, "mean_absolute_difference_as_percent_of_the_mean_size": 7.3, "mean_absolute_difference_in_changes_between_members_as_percent_of_their_mean_size": 25.6}, "B2GP-PLYP-D3(BJ) against ωB97M-V": {"on_each_member's_sign": {"agree": 3, "disagree": 0}, "on_each_pair's_order": {"agree": 3, "disagree": 0}, "mean_difference": -0.0833, "mean_absolute_difference_as_percent_of_the_mean_size": 1.7, "mean_absolute_difference_in_changes_between_members_as_percent_of_their_mean_size": 2.6}, "CCSD(T) against ωB97M-V": {"on_each_member's_sign": {"agree": 3, "disagree": 0}, "on_each_pair's_order": {"agree": 3, "disagree": 0}, "mean_difference": -0.05, "mean_absolute_difference_as_percent_of_the_mean_size": 1.0, "mean_absolute_difference_in_changes_between_members_as_percent_of_their_mean_size": 12.8}}}, {"quantity": "the threshold at 0 K of dissociative ionisation, in eV", "methods_and_checks": ["A threshold is the least energy that an electron has to bring for the parts at rest, with no barrier or resonance calculated, and a negative one means that the step gives out energy. Single points in PySCF, in a triple-zeta basis with diffuse functions (quadruple zeta for CCSD(T)), on ωB97X-D3(BJ) structures, with a shared spin–orbit shift and, unless the value is vertical, zero-point energy. A member may never have been made. Each ion has the lowest form that any start reached. Other isomers weren't searched for, and may lie lower. The check that follows covers only the members that are marked as within it. On 16 measured thresholds of dissociative ionisation (of halomethanes, three hydrides and three carbonyls), ωB97M-V is off by a mean of 0.25 eV (2.1%), which passes the limit of 3% that was set beforehand, as do its trends."], "members": [{"member": "e⁻ + BH2(NMe2) → BH2⁺ + NMe2 + 2 e⁻ (X = H)", "ωB97M-V": 13.85, "PBE0-D3(BJ)": 13.94, "r²SCAN-D4": 13.87, "B2GP-PLYP-D3(BJ)": 13.81, "CCSD(T)": 13.89}, {"member": "e⁻ + BMe2(NMe2) → BMe2⁺ + NMe2 + 2 e⁻ (X = Me)", "ωB97M-V": 11.18, "PBE0-D3(BJ)": 11.16, "r²SCAN-D4": 10.98, "B2GP-PLYP-D3(BJ)": 11.22, "CCSD(T)": 11.4}, {"member": "e⁻ + BCl2(NMe2) → BCl2⁺ + NMe2 + 2 e⁻ (X = Cl)", "ωB97M-V": 12.63, "PBE0-D3(BJ)": 12.63, "r²SCAN-D4": 12.44, "B2GP-PLYP-D3(BJ)": 12.65, "CCSD(T)": 12.74}], "agreement": {"margin": 0.05, "all methods": {"on_each_member's_sign": {"agree": 3, "disagree": 0}, "on_each_pair's_order": {"agree": 3, "disagree": 0}}, "PBE0-D3(BJ) against ωB97M-V": {"on_each_member's_sign": {"agree": 3, "disagree": 0}, "on_each_pair's_order": {"agree": 3, "disagree": 0}, "mean_difference": 0.0233, "mean_absolute_difference_as_percent_of_the_mean_size": 0.3, "mean_absolute_difference_in_changes_between_members_as_percent_of_their_mean_size": 4.1}, "r²SCAN-D4 against ωB97M-V": {"on_each_member's_sign": {"agree": 3, "disagree": 0}, "on_each_pair's_order": {"agree": 3, "disagree": 0}, "mean_difference": -0.123, "mean_absolute_difference_as_percent_of_the_mean_size": 1.1, "mean_absolute_difference_in_changes_between_members_as_percent_of_their_mean_size": 8.2}, "B2GP-PLYP-D3(BJ) against ωB97M-V": {"on_each_member's_sign": {"agree": 3, "disagree": 0}, "on_each_pair's_order": {"agree": 3, "disagree": 0}, "mean_difference": 0.00667, "mean_absolute_difference_as_percent_of_the_mean_size": 0.3, "mean_absolute_difference_in_changes_between_members_as_percent_of_their_mean_size": 3.0}, "CCSD(T) against ωB97M-V": {"on_each_member's_sign": {"agree": 3, "disagree": 0}, "on_each_pair's_order": {"agree": 3, "disagree": 0}, "mean_difference": 0.123, "mean_absolute_difference_as_percent_of_the_mean_size": 1.0, "mean_absolute_difference_in_changes_between_members_as_percent_of_their_mean_size": 6.7}}}, {"quantity": "the threshold at 0 K of dissociative attachment, with the electron on what remains, in eV", "methods_and_checks": ["A threshold is the least energy that an electron has to bring for the parts at rest, with no barrier or resonance calculated, and a negative one means that the step gives out energy. Single points in PySCF, in a triple-zeta basis with diffuse functions (quadruple zeta for CCSD(T)), on ωB97X-D3(BJ) structures, with a shared spin–orbit shift and, unless the value is vertical, zero-point energy. A member may never have been made. Each ion has the lowest form that any start reached. Other isomers weren't searched for, and may lie lower. Thresholds of attachment aren't checked against measurements."], "members": [{"member": "e⁻ + BH2(NMe2) → BH2⁻ + NMe2 (X = H)", "note": "The singlet of BH2⁻ lies too close to its triplet to be sure of its spin.", "ωB97M-V": 5.43, "PBE0-D3(BJ)": 5.11, "r²SCAN-D4": 4.84, "B2GP-PLYP-D3(BJ)": 5.46, "CCSD(T)": 5.42}, {"member": "e⁻ + BMe2(NMe2) → BMe2⁻ + NMe2 (X = Me)", "ωB97M-V": 5.25, "PBE0-D3(BJ)": 5.2, "r²SCAN-D4": 5.03, "B2GP-PLYP-D3(BJ)": 5.27, "CCSD(T)": 5.17}, {"member": "e⁻ + BCl2(NMe2) → BCl2⁻ + NMe2 (X = Cl)", "ωB97M-V": 4.0, "PBE0-D3(BJ)": 4.02, "r²SCAN-D4": 3.87, "B2GP-PLYP-D3(BJ)": 4.12, "CCSD(T)": 3.97}], "agreement": {"margin": 0.05, "all methods": {"on_each_member's_sign": {"agree": 3, "disagree": 0}, "on_each_pair's_order": {"agree": 2, "disagree": 1}}, "PBE0-D3(BJ) against ωB97M-V": {"on_each_member's_sign": {"agree": 3, "disagree": 0}, "on_each_pair's_order": {"agree": 2, "disagree": 1}, "mean_difference": -0.117, "mean_absolute_difference_as_percent_of_the_mean_size": 2.7, "mean_absolute_difference_in_changes_between_members_as_percent_of_their_mean_size": 23.8}, "r²SCAN-D4 against ωB97M-V": {"on_each_member's_sign": {"agree": 3, "disagree": 0}, "on_each_pair's_order": {"agree": 2, "disagree": 1}, "mean_difference": -0.313, "mean_absolute_difference_as_percent_of_the_mean_size": 6.4, "mean_absolute_difference_in_changes_between_members_as_percent_of_their_mean_size": 32.2}, "B2GP-PLYP-D3(BJ) against ωB97M-V": {"on_each_member's_sign": {"agree": 3, "disagree": 0}, "on_each_pair's_order": {"agree": 3, "disagree": 0}, "mean_difference": 0.0567, "mean_absolute_difference_as_percent_of_the_mean_size": 1.2, "mean_absolute_difference_in_changes_between_members_as_percent_of_their_mean_size": 7.0}, "CCSD(T) against ωB97M-V": {"on_each_member's_sign": {"agree": 3, "disagree": 0}, "on_each_pair's_order": {"agree": 3, "disagree": 0}, "mean_difference": -0.04, "mean_absolute_difference_as_percent_of_the_mean_size": 0.8, "mean_absolute_difference_in_changes_between_members_as_percent_of_their_mean_size": 4.9}}}]}